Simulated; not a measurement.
{"formula": "Ca2MgWO6", "space_group": "C2/m", "property": "relaxed structure and formation energy", "method": {"name": "r²SCAN", "program": "dft", "known_error": "On oxides and halides in our tests, it missed measured formation enthalpies by 0.07 eV per atom and volumes by 1% on average. Its competing phases and elements may have used any of our builds. Put on one zero, their energies agreed within 0.13 meV per atom in nine of ten, but about one magnetic run in fifty ended in another state."}, "notes": ["A learned potential took the relaxation's first steps, and DFT finished it. No distortion of lower symmetry was looked for, except any that an order of spins or orbitals brings, so the crystal may be unstable against one.", "The values with spin–orbit coupling rest on a further run, with no atom moved. All the others leave it out.", "The hull is built from a list of measured and predicted phases of these elements, in the same method. Most of those were relaxed by a learned potential and then loosely by DFT, which in a few left the potential's cell as it was.", "In our tests the cohesive energies of 22 transition metals missed by 0.4 eV per atom on average, and a compound carries its elements' errors in proportion.", "A label such as O1 counts that element's sites, in the structure's order.", "The formation energy is relative to fcc Ca, hcp Mg, bcc W and O₂ molecules.", "In a wide-gap oxide of Ti, V, Nb, Ta, Mo or W, the gap in r²SCAN is typically 0 to 15% below the measured edge of absorption, by our tests."], "caution": "Some of these results are doubtful; see the notes after them.", "values": {"formation_energy_eV_per_atom": -2.993, "energy_above_hull_meV_per_atom": 19, "cohesive_energy_eV_per_atom": 6.08, "band_gap_eV": 3.64, "gap_is_direct": true, "least_direct_gap_eV": 3.64, "density_g_per_cm3": 5.49, "volume_Å3_per_atom": 11.61, "magnetic_order": "none", "formation_energy_with_spin_orbit_eV_per_atom": -2.988, "band_gap_with_spin_orbit_eV": 3.58, "least_direct_gap_with_spin_orbit_eV": 3.6, "dimensions_of_bonding": 3, "is_polar": false, "nearest_neighbours_Å": {"W–O": 1.92, "Mg–O": 2.04, "Ca–O": 2.31}, "neighbours": {"Ca": "12 O (5 at 2.31 to 2.43 and 7 at 2.81 to 3.17 Å) [distorted CaO₁₂ cuboctahedron]", "Mg": "6 O (4 at 2.04 and 2 at 2.08 Å) [MgO₆ octahedron, angles 87 to 93°]", "W": "6 O at 1.92 Å [WO₆ octahedron]", "O1": "1 W at 1.92 Å, 1 Mg at 2.08 Å and 3 Ca (1 at 2.31 and 2 at 2.81 Å)", "O2": "1 W at 1.92 Å, 1 Mg at 2.04 Å and 4 Ca (2 at 2.41 to 2.43 and 2 at 3.06 to 3.09 Å)"}, "shortest_distances_of_other_pairs_Å": {"Ca–W": 3.27, "Ca–Mg": 3.29, "Ca–Ca": 3.75, "Mg–W": 3.86}, "lowest_mixture_of_other_formulas": [{"formula": "Ca3WO6", "space_group": "R-3", "share_of_atoms": 0.5, "formation_energy_eV_per_atom": -3.067, "structure_is_from": "the Materials Project"}, {"formula": "CaWO4", "space_group": "I4_1/a", "share_of_atoms": 0.3, "formation_energy_eV_per_atom": -2.876, "structure_is_from": "the Materials Project"}, {"formula": "MgO", "space_group": "Fm-3m", "share_of_atoms": 0.2, "formation_energy_eV_per_atom": -2.973, "structure_is_from": "the Materials Project"}], "energy_above_that_mixture_meV_per_atom": -3}, "measured": ["Measured on Ca2MgWO6 (P21/c): volume 11.60 Å³/atom (293 K, diffraction)."], "structure": {"cell": {"a": 9.448, "b": 5.486, "c": 5.484, "beta": 125.19}, "sites": [["Ca", "4i", 0.2497, 0, 0.733], ["Mg", "2a", 0, 0, 0], ["W", "2d", 0, 0.5, 0.5], ["O", "4i", 0.2617, 0, 0.1664], ["O", "8j", 0.052, 0.2562, 0.312]], "relaxed_in": "r²SCAN", "before_relaxation": {"source": "a calculated one from the Alexandria database", "space_group": "C2/m", "cell": {"a": 9.604, "b": 5.57, "c": 5.543, "beta": 125.06}, "sites": [["Ca", "4i", 0.2499, 0, 0.7309], ["Mg", "2a", 0, 0, 0], ["W", "2d", 0, 0.5, 0.5], ["O", "4i", 0.2622, 0, 0.1623], ["O", "8j", 0.0544, 0.2555, 0.3136]]}}, "notes_on_the_results": {"notes": ["Through its 12 O, Ca shares faces with 6 Ca, 4 Mg and 4 W, and corners with 12 Ca. Through its 6 O, Mg shares faces with 8 Ca, and corners with 6 W. Through its 6 O, W shares faces with 8 Ca, and corners with 6 Mg.", "The crystal lies 19 meV per atom above another structure of this formula, a measured one (COD 2013468) in space group P2_1/c. That structure has a formation energy of −3.013 eV per atom and 11.6 Å³ per atom, and is listed with 20 atoms in its primitive cell. On its own mesh of k-points, that structure's gap is 3.8 eV in r²SCAN.", "The Ca₃WO₆ in the mixture lies 8 meV per atom below a measured form, which is in space group P2_1/c (COD 1563081).", "No moments survive from a start with parallel spins.", "The band gap is direct, at the zone-boundary point k = (1, 0, 0). Here k is in the reciprocal axes of the conventional cell."]}, "run_times": {"relaxation_and_ground_state": ["The learned potential PET-MAD, first guess at the structure, which DFT may not use (10 atoms): 17 s on 4 vCPUs (Intel Xeon).", "r²SCAN single point, 3 runs (10 atoms): from 6 s (60 k-points) to 13 s (7×7×7 k-mesh) on 4 vCPUs (AMD EPYC), summing to 30 s.", "r²SCAN relaxation (10 atoms, 72 k-points, 4 steps): 10 s on 4 vCPUs (AMD EPYC).", "r²SCAN single point with band energies, 3 runs (10 atoms, 72 k-points): from 8 s (bands at 23 k-points) to 14 s (bands at 143 k-points) on 4 vCPUs (AMD EPYC), summing to 30 s.", "r²SCAN+SOC single point with band energies (10 atoms, 60 k-points, bands at 11 k-points): 7 s on 16 vCPUs (AMD EPYC).", "Together these used 7.7 vCPU-minutes."]}}